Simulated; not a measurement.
{"series": "dissociative adsorption, as the face changes (reaction: CBr₄(g) → CBr₃* + Br*; crystal: GaAs; cover of the other sites: none)", "what_changes": "the face", "about": "These values are gathered from the members' own records, and the series may have further members that aren't given here. A pair of members is compared in the methods that have both. The methods disagree on it if two put it in opposite orders, each by more than any stated margin, and it's otherwise too close to tell if one is within that margin. Signs are counted likewise. A percentage is null where the mean size is within the margin. Agreement between methods doesn't show that they're right.", "quantities": [{"quantity": "the barrier from the lowest earlier minimum on the surface to the saddle, in eV", "methods_and_checks": ["Plane-wave PAW DFT on slabs in the DFT code, with no zero-point terms. A learned potential proposed the structures, r²SCAN+rVV10 converged them, and any other method is a single point on those. This sort of step missed our check against measurements. Against 3 measured activation energies of hydrides' and HCl's sticking on Si(001) and Ge(001), with zero-point terms added and the lowest of our mechanisms for each, r²SCAN+rVV10 was off by 0.33 eV on average (98% of their mean size), and too low in each. On the same structures the error was 0.26 eV (77%) in HSE06-D3(BJ), 0.21 eV (62%) in rev-vdW-DF2, 0.19 eV (57%) in RPBE. An apparent activation energy of sticking is only a rough measure of the saddle's energy from the gas. RPBE has no dispersion term, so can put a state that dispersion binds, as it does a large adsorbed molecule, far too high. The methods' agreement is therefore also counted without it."], "members": [{"member": "(001)-c(4×4)α, at the two atoms of one dimer (bare Ga and bare As)", "note": "Its own record lists a doubt. One of its states has partly filled levels, and so no true spin state.", "r²SCAN+rVV10": 0.3, "HSE06-D3(BJ)": 0.56, "rev-vdW-DF2": 0.27, "RPBE": 0.04}, {"member": "(001)-c(4×4)β, at the two atoms of one dimer (bare As and bare As)", "note": "No path was found."}, {"member": "(001)-β2(2×4), at the two atoms of one dimer (bare As and bare As)", "note": "No path was found."}, {"member": "(110), at two bonded surface atoms (bare Ga and bare As)", "note": "No path was found."}, {"member": "(111)A-2×2, at two bonded surface atoms (bare Ga and bare As)", "note": "Its own record lists a doubt. One of its states has partly filled levels, and so no true spin state. Its reaction energy is for the product in which CBr₃ goes to the Ga atom and Br to the As atom, and its other values are for a path on which CBr₃ goes to the As atom and Br to the Ga atom.", "r²SCAN+rVV10": 0.26, "HSE06-D3(BJ)": 0.53, "rev-vdW-DF2": 0.21, "RPBE": 0.16}, {"member": "(111)B-2×2, at two atoms of one trimer (bare As and bare As)", "note": "Its own record lists a doubt.", "r²SCAN+rVV10": 1.34, "HSE06-D3(BJ)": 1.56, "rev-vdW-DF2": 1.21, "RPBE": 1.65}], "agreement": {"margin": 0.03, "all methods but RPBE": {"on_each_member's_sign": {"agree": 3, "disagree": 0}, "on_each_pair's_order": {"agree": 2, "disagree": 0, "too_close_to_tell": 1}}, "all methods": {"on_each_member's_sign": {"agree": 3, "disagree": 0}, "on_each_pair's_order": {"agree": 2, "disagree": 1}}, "HSE06-D3(BJ) against r²SCAN+rVV10": {"on_each_member's_sign": {"agree": 3, "disagree": 0}, "on_each_pair's_order": {"agree": 2, "disagree": 0, "too_close_to_tell": 1}, "mean_difference": 0.25, "mean_absolute_difference_as_percent_of_the_mean_size": 39.5, "mean_absolute_difference_in_changes_between_members_as_percent_of_their_mean_size": 4.6}, "rev-vdW-DF2 against r²SCAN+rVV10": {"on_each_member's_sign": {"agree": 3, "disagree": 0}, "on_each_pair's_order": {"agree": 3, "disagree": 0}, "mean_difference": -0.07, "mean_absolute_difference_as_percent_of_the_mean_size": 11.1, "mean_absolute_difference_in_changes_between_members_as_percent_of_their_mean_size": 9.3}, "RPBE against r²SCAN+rVV10": {"on_each_member's_sign": {"agree": 3, "disagree": 0}, "on_each_pair's_order": {"agree": 2, "disagree": 1}, "mean_difference": -0.0167, "mean_absolute_difference_as_percent_of_the_mean_size": 35.3, "mean_absolute_difference_in_changes_between_members_as_percent_of_their_mean_size": 52.8}}}, {"quantity": "the largest rise on the whole way from the reactants to the products, any desorption included, in eV", "methods_and_checks": ["Plane-wave PAW DFT on slabs in the DFT code, with no zero-point terms. A learned potential proposed the structures, r²SCAN+rVV10 converged them, and any other method is a single point on those. This sort of step missed our check against measurements. Against 3 measured activation energies of hydrides' and HCl's sticking on Si(001) and Ge(001), with zero-point terms added and the lowest of our mechanisms for each, r²SCAN+rVV10 was off by 0.33 eV on average (98% of their mean size), and too low in each. On the same structures the error was 0.26 eV (77%) in HSE06-D3(BJ), 0.21 eV (62%) in rev-vdW-DF2, 0.19 eV (57%) in RPBE. An apparent activation energy of sticking is only a rough measure of the saddle's energy from the gas. RPBE has no dispersion term, so can put a state that dispersion binds, as it does a large adsorbed molecule, far too high. The methods' agreement is therefore also counted without it."], "members": [{"member": "(001)-c(4×4)α, at the two atoms of one dimer (bare Ga and bare As)", "note": "Its own record lists a doubt. One of its states has partly filled levels, and so no true spin state.", "r²SCAN+rVV10": 0.3, "HSE06-D3(BJ)": 0.56, "rev-vdW-DF2": 0.27, "RPBE": 0.23}, {"member": "(001)-c(4×4)β, at the two atoms of one dimer (bare As and bare As)", "note": "No path was found."}, {"member": "(001)-β2(2×4), at the two atoms of one dimer (bare As and bare As)", "note": "No path was found."}, {"member": "(110), at two bonded surface atoms (bare Ga and bare As)", "note": "No path was found."}, {"member": "(111)A-2×2, at two bonded surface atoms (bare Ga and bare As)", "note": "Its own record lists a doubt. One of its states has partly filled levels, and so no true spin state. Its reaction energy is for the product in which CBr₃ goes to the Ga atom and Br to the As atom, and its other values are for a path on which CBr₃ goes to the As atom and Br to the Ga atom.", "r²SCAN+rVV10": 0.26, "HSE06-D3(BJ)": 0.53, "rev-vdW-DF2": 0.21, "RPBE": 0.45}, {"member": "(111)B-2×2, at two atoms of one trimer (bare As and bare As)", "note": "Its own record lists a doubt.", "r²SCAN+rVV10": 1.34, "HSE06-D3(BJ)": 1.56, "rev-vdW-DF2": 1.21, "RPBE": 1.74}], "agreement": {"margin": 0.03, "all methods but RPBE": {"on_each_member's_sign": {"agree": 3, "disagree": 0}, "on_each_pair's_order": {"agree": 2, "disagree": 0, "too_close_to_tell": 1}}, "all methods": {"on_each_member's_sign": {"agree": 3, "disagree": 0}, "on_each_pair's_order": {"agree": 2, "disagree": 1}}, "HSE06-D3(BJ) against r²SCAN+rVV10": {"on_each_member's_sign": {"agree": 3, "disagree": 0}, "on_each_pair's_order": {"agree": 2, "disagree": 0, "too_close_to_tell": 1}, "mean_difference": 0.25, "mean_absolute_difference_as_percent_of_the_mean_size": 39.5, "mean_absolute_difference_in_changes_between_members_as_percent_of_their_mean_size": 4.6}, "rev-vdW-DF2 against r²SCAN+rVV10": {"on_each_member's_sign": {"agree": 3, "disagree": 0}, "on_each_pair's_order": {"agree": 3, "disagree": 0}, "mean_difference": -0.07, "mean_absolute_difference_as_percent_of_the_mean_size": 11.1, "mean_absolute_difference_in_changes_between_members_as_percent_of_their_mean_size": 9.3}, "RPBE against r²SCAN+rVV10": {"on_each_member's_sign": {"agree": 3, "disagree": 0}, "on_each_pair's_order": {"agree": 2, "disagree": 1}, "mean_difference": 0.173, "mean_absolute_difference_as_percent_of_the_mean_size": 34.7, "mean_absolute_difference_in_changes_between_members_as_percent_of_their_mean_size": 43.5}}}, {"quantity": "the saddle's energy from the gas, in eV", "methods_and_checks": ["Plane-wave PAW DFT on slabs in the DFT code, with no zero-point terms. A learned potential proposed the structures, r²SCAN+rVV10 converged them, and any other method is a single point on those. This sort of step missed our check against measurements. Against 3 measured activation energies of hydrides' and HCl's sticking on Si(001) and Ge(001), with zero-point terms added and the lowest of our mechanisms for each, r²SCAN+rVV10 was off by 0.33 eV on average (98% of their mean size), and too low in each. On the same structures the error was 0.26 eV (77%) in HSE06-D3(BJ), 0.21 eV (62%) in rev-vdW-DF2, 0.19 eV (57%) in RPBE. An apparent activation energy of sticking is only a rough measure of the saddle's energy from the gas. RPBE has no dispersion term, so can put a state that dispersion binds, as it does a large adsorbed molecule, far too high. The methods' agreement is therefore also counted without it."], "members": [{"member": "(001)-c(4×4)α, at the two atoms of one dimer (bare Ga and bare As)", "note": "Its own record lists a doubt. One of its states has partly filled levels, and so no true spin state.", "r²SCAN+rVV10": -0.53, "HSE06-D3(BJ)": -0.43, "rev-vdW-DF2": -0.44, "RPBE": 0.23}, {"member": "(001)-c(4×4)β, at the two atoms of one dimer (bare As and bare As)", "note": "No path was found."}, {"member": "(001)-β2(2×4), at the two atoms of one dimer (bare As and bare As)", "note": "No path was found."}, {"member": "(110), at two bonded surface atoms (bare Ga and bare As)", "note": "No path was found."}, {"member": "(111)A-2×2, at two bonded surface atoms (bare Ga and bare As)", "note": "Its own record lists a doubt. One of its states has partly filled levels, and so no true spin state. Its reaction energy is for the product in which CBr₃ goes to the Ga atom and Br to the As atom, and its other values are for a path on which CBr₃ goes to the As atom and Br to the Ga atom.", "r²SCAN+rVV10": -0.36, "HSE06-D3(BJ)": -0.27, "rev-vdW-DF2": -0.32, "RPBE": 0.45}, {"member": "(111)B-2×2, at two atoms of one trimer (bare As and bare As)", "note": "Its own record lists a doubt.", "r²SCAN+rVV10": 0.79, "HSE06-D3(BJ)": 0.81, "rev-vdW-DF2": 0.69, "RPBE": 1.74}], "agreement": {"margin": 0.03, "all methods but RPBE": {"on_each_member's_sign": {"agree": 3, "disagree": 0}, "on_each_pair's_order": {"agree": 3, "disagree": 0}}, "all methods": {"on_each_member's_sign": {"agree": 1, "disagree": 2}, "on_each_pair's_order": {"agree": 3, "disagree": 0}}, "HSE06-D3(BJ) against r²SCAN+rVV10": {"on_each_member's_sign": {"agree": 3, "disagree": 0}, "on_each_pair's_order": {"agree": 3, "disagree": 0}, "mean_difference": 0.07, "mean_absolute_difference_as_percent_of_the_mean_size": 12.5, "mean_absolute_difference_in_changes_between_members_as_percent_of_their_mean_size": 6.1}, "rev-vdW-DF2 against r²SCAN+rVV10": {"on_each_member's_sign": {"agree": 3, "disagree": 0}, "on_each_pair's_order": {"agree": 3, "disagree": 0}, "mean_difference": 0.01, "mean_absolute_difference_as_percent_of_the_mean_size": 13.7, "mean_absolute_difference_in_changes_between_members_as_percent_of_their_mean_size": 14.4}, "RPBE against r²SCAN+rVV10": {"on_each_member's_sign": {"agree": 1, "disagree": 2}, "on_each_pair's_order": {"agree": 3, "disagree": 0}, "mean_difference": 0.84, "mean_absolute_difference_as_percent_of_the_mean_size": 150.0, "mean_absolute_difference_in_changes_between_members_as_percent_of_their_mean_size": 14.4}}}, {"quantity": "the adsorption energy, in eV", "methods_and_checks": ["Plane-wave PAW DFT on slabs in the DFT code, with no zero-point terms. A learned potential proposed the structures, r²SCAN+rVV10 converged them, and any other method is a single point on those. This sort of step missed our check against measurements. Against 3 measured activation energies of hydrides' and HCl's sticking on Si(001) and Ge(001), with zero-point terms added and the lowest of our mechanisms for each, r²SCAN+rVV10 was off by 0.33 eV on average (98% of their mean size), and too low in each. On the same structures the error was 0.26 eV (77%) in HSE06-D3(BJ), 0.21 eV (62%) in rev-vdW-DF2, 0.19 eV (57%) in RPBE. An apparent activation energy of sticking is only a rough measure of the saddle's energy from the gas. RPBE has no dispersion term, so can put a state that dispersion binds, as it does a large adsorbed molecule, far too high. The methods' agreement is therefore also counted without it."], "members": [{"member": "(001)-c(4×4)α, at the two atoms of one dimer (bare Ga and bare As)", "note": "Its own record lists a doubt. One of its states has partly filled levels, and so no true spin state.", "r²SCAN+rVV10": -0.83, "HSE06-D3(BJ)": -0.99, "rev-vdW-DF2": -0.71, "RPBE": 0.19}, {"member": "(001)-β2(2×4), at the two atoms of one dimer (bare As and bare As)", "note": "Its own record lists a doubt.", "r²SCAN+rVV10": -0.78, "HSE06-D3(BJ)": -0.94, "rev-vdW-DF2": -0.67, "RPBE": 0.24, "ωB97M-V": -0.45}, {"member": "(110), at two bonded surface atoms (bare Ga and bare As)", "r²SCAN+rVV10": -0.65, "HSE06-D3(BJ)": -0.85, "rev-vdW-DF2": -0.55, "RPBE": 0.42}, {"member": "(111)A-2×2, at two bonded surface atoms (bare Ga and bare As)", "note": "Its own record lists a doubt. One of its states has partly filled levels, and so no true spin state. Its reaction energy is for the product in which CBr₃ goes to the Ga atom and Br to the As atom, and its other values are for a path on which CBr₃ goes to the As atom and Br to the Ga atom.", "r²SCAN+rVV10": -0.62, "HSE06-D3(BJ)": -0.8, "rev-vdW-DF2": -0.53, "RPBE": 0.29}, {"member": "(111)B-2×2, at two atoms of one trimer (bare As and bare As)", "note": "Its own record lists a doubt.", "r²SCAN+rVV10": -0.55, "HSE06-D3(BJ)": -0.75, "rev-vdW-DF2": -0.52, "RPBE": 0.08}], "agreement": {"margin": 0.03, "all methods but RPBE": {"on_each_member's_sign": {"agree": 5, "disagree": 0}, "on_each_pair's_order": {"agree": 7, "disagree": 0, "too_close_to_tell": 3}}, "all methods": {"on_each_member's_sign": {"agree": 0, "disagree": 5}, "on_each_pair's_order": {"agree": 5, "disagree": 5}}, "HSE06-D3(BJ) against r²SCAN+rVV10": {"on_each_member's_sign": {"agree": 5, "disagree": 0}, "on_each_pair's_order": {"agree": 9, "disagree": 0, "too_close_to_tell": 1}, "mean_difference": -0.18, "mean_absolute_difference_as_percent_of_the_mean_size": 26.2, "mean_absolute_difference_in_changes_between_members_as_percent_of_their_mean_size": 16.7}, "rev-vdW-DF2 against r²SCAN+rVV10": {"on_each_member's_sign": {"agree": 5, "disagree": 0}, "on_each_pair's_order": {"agree": 7, "disagree": 0, "too_close_to_tell": 3}, "mean_difference": 0.09, "mean_absolute_difference_as_percent_of_the_mean_size": 13.1, "mean_absolute_difference_in_changes_between_members_as_percent_of_their_mean_size": 27.8}, "RPBE against r²SCAN+rVV10": {"on_each_member's_sign": {"agree": 0, "disagree": 5}, "on_each_pair's_order": {"agree": 5, "disagree": 4, "too_close_to_tell": 1}, "mean_difference": 0.93, "mean_absolute_difference_as_percent_of_the_mean_size": 135.6, "mean_absolute_difference_in_changes_between_members_as_percent_of_their_mean_size": 137.5}}}, {"quantity": "the reaction energy, in eV", "methods_and_checks": ["Plane-wave PAW DFT on slabs in the DFT code, with no zero-point terms. A learned potential proposed the structures, r²SCAN+rVV10 converged them, and any other method is a single point on those. This sort of step missed our check against measurements. Against 3 measured activation energies of hydrides' and HCl's sticking on Si(001) and Ge(001), with zero-point terms added and the lowest of our mechanisms for each, r²SCAN+rVV10 was off by 0.33 eV on average (98% of their mean size), and too low in each. On the same structures the error was 0.26 eV (77%) in HSE06-D3(BJ), 0.21 eV (62%) in rev-vdW-DF2, 0.19 eV (57%) in RPBE. An apparent activation energy of sticking is only a rough measure of the saddle's energy from the gas. RPBE has no dispersion term, so can put a state that dispersion binds, as it does a large adsorbed molecule, far too high. The methods' agreement is therefore also counted without it."], "members": [{"member": "(001)-c(4×4)α, at the two atoms of one dimer (bare Ga and bare As)", "note": "Its own record lists a doubt. One of its states has partly filled levels, and so no true spin state.", "r²SCAN+rVV10": -2.1, "HSE06-D3(BJ)": -2.41, "rev-vdW-DF2": -1.83, "RPBE": -0.81}, {"member": "(001)-c(4×4)β, at the two atoms of one dimer (bare As and bare As)", "r²SCAN+rVV10": -1.15, "HSE06-D3(BJ)": -1.51, "rev-vdW-DF2": -1.05, "RPBE": 0.16}, {"member": "(001)-β2(2×4), at the two atoms of one dimer (bare As and bare As)", "note": "Its own record lists a doubt.", "r²SCAN+rVV10": -1.18, "HSE06-D3(BJ)": -1.47, "rev-vdW-DF2": -1.04, "RPBE": 0.15, "ωB97M-V": -1.02}, {"member": "(110), at two bonded surface atoms (bare Ga and bare As)", "r²SCAN+rVV10": -2.37, "HSE06-D3(BJ)": -2.69, "rev-vdW-DF2": -2.1, "RPBE": -0.82, "ωB97M-V": -2.44}, {"member": "(111)A-2×2, at two bonded surface atoms (bare Ga and bare As)", "note": "Its own record lists a doubt. One of its states has partly filled levels, and so no true spin state. Its reaction energy is for the product in which CBr₃ goes to the Ga atom and Br to the As atom, and its other values are for a path on which CBr₃ goes to the As atom and Br to the Ga atom.", "r²SCAN+rVV10": -1.24, "HSE06-D3(BJ)": -1.46, "rev-vdW-DF2": -1.01, "RPBE": 0.02}, {"member": "(111)B-2×2, at two atoms of one trimer (bare As and bare As)", "note": "Its own record lists a doubt.", "r²SCAN+rVV10": -0.92, "HSE06-D3(BJ)": -1.29, "rev-vdW-DF2": -0.86, "RPBE": 0.37}], "agreement": {"margin": 0.03, "all methods but RPBE": {"on_each_member's_sign": {"agree": 6, "disagree": 0}, "on_each_pair's_order": {"agree": 12, "disagree": 1, "too_close_to_tell": 2}}, "all methods": {"on_each_member's_sign": {"agree": 2, "disagree": 3, "too_close_to_tell": 1}, "on_each_pair's_order": {"agree": 11, "disagree": 1, "too_close_to_tell": 3}}, "HSE06-D3(BJ) against r²SCAN+rVV10": {"on_each_member's_sign": {"agree": 6, "disagree": 0}, "on_each_pair's_order": {"agree": 12, "disagree": 1, "too_close_to_tell": 2}, "mean_difference": -0.312, "mean_absolute_difference_as_percent_of_the_mean_size": 20.9, "mean_absolute_difference_in_changes_between_members_as_percent_of_their_mean_size": 9.5}, "rev-vdW-DF2 against r²SCAN+rVV10": {"on_each_member's_sign": {"agree": 6, "disagree": 0}, "on_each_pair's_order": {"agree": 12, "disagree": 1, "too_close_to_tell": 2}, "mean_difference": 0.178, "mean_absolute_difference_as_percent_of_the_mean_size": 11.9, "mean_absolute_difference_in_changes_between_members_as_percent_of_their_mean_size": 16.2}, "ωB97M-V against r²SCAN+rVV10": {"on_each_member's_sign": {"agree": 2, "disagree": 0}, "on_each_pair's_order": {"agree": 1, "disagree": 0}, "mean_difference": 0.045, "mean_absolute_difference_as_percent_of_the_mean_size": 6.5, "mean_absolute_difference_in_changes_between_members_as_percent_of_their_mean_size": 19.3}, "RPBE against r²SCAN+rVV10": {"on_each_member's_sign": {"agree": 2, "disagree": 3, "too_close_to_tell": 1}, "on_each_pair's_order": {"agree": 13, "disagree": 0, "too_close_to_tell": 2}, "mean_difference": 1.34, "mean_absolute_difference_as_percent_of_the_mean_size": 89.6, "mean_absolute_difference_in_changes_between_members_as_percent_of_their_mean_size": 15.6}}}]}